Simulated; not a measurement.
{"formula": "Tl2SrUS4", "space_group": "P2/m", "property": "relaxed structure and formation energy", "method": {"name": "r²SCAN+rVV10", "program": "dft", "known_error": "On compounds of Pa to Cm in our tests, with or without rVV10, it missed over 50 measured formation enthalpies by 0.07 to 0.08 eV per atom and 147 volumes by 2.2% on average. Its competing phases and elements may have used any of our builds. Put on one zero, their energies agreed within 0.13 meV per atom in nine of ten, but about one magnetic run in fifty ended in another state."}, "notes": ["A learned potential took the relaxation's first steps, and DFT finished it. No distortion of lower symmetry was looked for, except any that an order of spins or orbitals brings, so the crystal may be unstable against one.", "The values with spin–orbit coupling rest on a further run, with no atom moved and the spins started along c. All the others leave it out. With Pa to Cm we haven't tested the coupling's effect on the formation energy against measurement, and it can differ much between functionals and between programs.", "The hull is built from a list of measured and predicted phases of these elements, in the same method. Most of those were relaxed by a learned potential and then loosely by DFT, which in a few left the potential's cell as it was.", "In our tests the cohesive energies of Th to Cm missed by up to 1 eV per atom.", "Without spin–orbit coupling, which lowers free atoms of Tl, Pb, Bi and Po, the cohesive energy is too high.", "A label such as Tl1 counts that element's sites, in the structure's order.", "Our list of phases has no other structure of this formula, so none was compared.", "A partly filled 5f shell has several states in r²SCAN, and a calculation can end in one that is up to 0.1 eV per atom above the lowest, with another gap and another ranking of the magnetic orders.", "The moments on uranium are the spins alone, without the orbital moment, which opposes the spin and is usually as large or larger. The real moments on uranium, and their order, may be quite different, or they may vanish.", "Uranium has no stable isotope, so this crystal is radioactive.", "Its gap is called direct or indirect in the zone of the magnetic cell, which is twice as large as the crystal's primitive cell and folds its bands. r²SCAN puts the filled 5f levels of uranium too high and the empty ones too low, so the real gap may be much wider than r²SCAN's.", "Its two gaps alone don't show whether spin–orbit coupling has inverted the bands.", "With spin–orbit coupling a gap in r²SCAN+rVV10 is usually too narrow, unless the bands are inverted, so it needn't be nearer the real one than the gap without.", "r²SCAN+rVV10 can choose the wrong magnetic order, or give one to a crystal that really has none."], "values": {"formation_energy_eV_per_atom": -1.465, "energy_above_hull_meV_per_atom": 33, "cohesive_energy_eV_per_atom": 4.59, "band_gap_eV": 0.51, "gap_is_direct": false, "least_direct_gap_eV": 0.74, "density_g_per_cm3": 6.46, "volume_Å3_per_atom": 27.7, "magnetic_order": "antiferromagnetic", "kind_of_order_is_decided_in_this_method": true, "net_moment_μB_per_formula_unit": 0.0, "formation_energy_with_spin_orbit_eV_per_atom": -1.427, "band_gap_with_spin_orbit_eV": 0.33, "dimensions_of_bonding": 3, "is_polar": false, "nearest_neighbours_Å": {"U–S": 2.66, "Sr–S": 2.94, "Tl–S": 3.15}, "neighbours": {"Tl1": "6 S (4 at 3.31 and 2 at 3.40 Å) [TlS₆ octahedron, angles 78 to 102°]", "Tl2": "6 S (2 at 3.15 and 4 at 3.17 Å) [TlS₆ octahedron, angles 75 to 105°]", "Sr": "6 S (4 at 2.94 and 2 at 2.95 Å) [SrS₆ octahedron, angles 81 to 99°]", "U": "6 S (2 at 2.66 and 4 at 2.78 Å) [US₆ octahedron, angles 83 to 97°]", "S1": "1 U at 2.66 Å, 2 Sr at 2.94 Å and 3 Tl (2 at 3.17 and 1 at 3.40 Å)", "S2": "2 U at 2.78 Å, 1 Sr at 2.95 Å and 3 Tl (1 at 3.15 and 2 at 3.31 Å)"}, "lowest_mixture_of_other_formulas": [{"formula": "Tl4US4", "space_group": "C2/m", "share_of_atoms": 0.562, "formation_energy_eV_per_atom": -0.938, "structure_is_from": "Alexandria"}, {"formula": "SrU2S5", "space_group": "P2_1/c", "share_of_atoms": 0.25, "formation_energy_eV_per_atom": -2.016, "structure_is_from": "the Materials Project"}, {"formula": "SrS", "space_group": "Fm-3m", "share_of_atoms": 0.188, "formation_energy_eV_per_atom": -2.489, "structure_is_from": "the Materials Project"}], "energy_above_that_mixture_meV_per_atom": 33}, "structure": {"cell": {"a": 7.208, "b": 4.17, "c": 7.752, "beta": 108.03}, "sites": [["Tl", "1a", 0, 0, 0], ["Tl", "1e", 0.5, 0.5, 0], ["Sr", "1f", 0, 0.5, 0.5], ["U", "1g", 0.5, 0, 0.5], ["S", "2m", 0.265, 0, 0.706], ["S", "2n", 0.2853, 0.5, 0.2967]], "relaxed_in": "r²SCAN+rVV10", "before_relaxation": {"source": "a calculated one from the Alexandria database", "space_group": "P2/m", "cell": {"a": 7.291, "b": 4.165, "c": 7.842, "beta": 107.8}, "sites": [["Tl", "1a", 0, 0, 0], ["Tl", "1e", 0.5, 0.5, 0], ["Sr", "1f", 0, 0.5, 0.5], ["U", "1g", 0.5, 0, 0.5], ["S", "2m", 0.2662, 0, 0.7032], ["S", "2n", 0.2907, 0.5, 0.3019]]}}, "notes_on_the_results": {"notes": ["Through its 6 S, Tl1 shares edges with 6 Tl, 4 Sr and 2 U, and corners with 6 U. Through its 6 S, Tl2 shares edges with 6 Tl, 2 Sr and 4 U, and corners with 6 Sr. Through its 6 S, Sr shares edges with 6 Tl, 2 Sr and 4 U, and corners with 6 Tl. Through its 6 S, U shares edges with 6 Tl, 4 Sr and 2 U, and corners with 6 Tl.", "The formation energy is relative to hcp Tl, fcc Sr (ferromagnetic in r²SCAN+rVV10, unlike the real metal; the moments lower that metal by about 8 meV per Sr atom), α-U and orthorhombic S₈."]}, "run_times": {"relaxation_and_ground_state": ["The learned potential PET-OMat, first guess at the structure, which DFT may not use (8 atoms): 7 s on 4 vCPUs (AMD EPYC).", "r²SCAN+rVV10 single point, 7 runs (8 atoms): from 9 s (54 k-points, light settings) to 26 s (48 k-points, spin-polarised) on 4 vCPUs (Intel Xeon), summing to 2.1 min.", "r²SCAN+rVV10 single point, 8 runs (spin-polarised): from 5 s (16 atoms, 24 k-points, light settings) to 14 s (16 atoms, 3×3×3 k-mesh, light settings) on 16 vCPUs, summing to 83 s.", "r²SCAN+rVV10 relaxation, 5 runs (spin-polarised): from 54 s (8 atoms, 168 k-points, 2 steps) to 5.0 min (16 atoms, 40 k-points, 4 steps) on 16 vCPUs (Intel Xeon), summing to 14 min.", "r²SCAN+rVV10 relaxation (16 atoms, 100 k-points, spin-polarised, 2 steps): 4.9 min on 32 vCPUs (Intel Xeon).", "r²SCAN+rVV10 single point (16 atoms, 100 k-points, spin-polarised): 4.7 min on 16 vCPUs (Intel Xeon).", "r²SCAN+rVV10 single point with band energies, 4 runs (16 atoms, spin-polarised): from 19 s (100 k-points, bands at 11 k-points) to 35 s (100 k-points, bands at 113 k-points) on 16 vCPUs (Intel Xeon), summing to 1.8 min.", "r²SCAN+rVV10+SOC single point with band energies, 2 runs (16 atoms, 30 k-points): 48 s (bands at 12 k-points) and 59 s (with a search for the band edges over many further k-points) on 16 vCPUs.", "Together these used 9.2 vCPU-hours."]}}